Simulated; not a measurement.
{"formula": "Mn2PdAu2", "space_group": "C2/m", "property": "electric field gradients and quadrupole couplings", "method": {"name": "r²SCAN", "program": "our DFT code", "known_error": "These runs use our DFT code's usual PAW data, as the ground state did."}, "notes": ["The gradients are for atoms at rest. Vzz is the tensor's principal value of largest size. A coupling is the size of eQVzz/h, for the isotope's tabulated quadrupole moment Q (Stone, IAEA, INDC(NDS)-0833, 2021).", "Spin–orbit coupling is left out, which can move the gradients at and beside Au. In our tests it moved some heavy elements' by next to nothing, and Bi's in Bi₂Se₃ by over half.", "The gradients are those of the magnetic state, whose order, uneven filling of the orbitals or slight distortion can give a site a gradient or an asymmetry that the structure's symmetry forbids. Where it makes a site's atoms differ, the largest is given. An NQR line leaves out the hyperfine field of that order, which would split it.", "The remaining notes are on the crystal's structure and ground state.", "r²SCAN can give a metal moments that are too large, or that the real one lacks, and can choose the wrong order.", "r²SCAN's large moments on Mn made several metals' volumes over 5% too large in our tests."], "caution": "Some of these results are doubtful; see the notes after them.", "values": {"sites": {"Mn": {"Vzz_1e21_V_per_m2": -0.78, "asymmetry": 0.85, "isotope": "55Mn", "quadrupole_coupling_size_MHz": 6.26, "highest_NQR_line_MHz": 1.7}, "Pd": {"Vzz_1e21_V_per_m2": 5.72, "asymmetry": 0.86, "isotope": "105Pd", "quadrupole_coupling_size_MHz": 91.2, "highest_NQR_line_MHz": 24.7}, "Au": {"Vzz_1e21_V_per_m2": -10.2, "asymmetry": 0.07, "Vzz_axis": "at 89° to its shortest bond (to Mn)", "isotope": "197Au", "quadrupole_coupling_size_MHz": 135, "highest_NQR_line_MHz": 67.4}}}, "structure": {"cell": {"a": 8.706, "b": 3.939, "c": 6.174, "beta": 131.26}, "sites": [["Mn", "4i", 0.4054, 0, 0.1982], ["Pd", "2a", 0, 0, 0], ["Au", "4i", 0.2035, 0, 0.6167]], "relaxed_in": "r²SCAN", "starting_structure": "a calculated one from the Alexandria database"}, "ground_state": {"method": "r²SCAN", "program": "our DFT code", "energy_above_hull_meV_per_atom": 26, "magnetic_order": "antiferromagnetic"}, "notes_on_the_results": {"notes": ["By Löwdin's projections in our DFT code, Au's d orbitals hold 9.70 electrons, and dxy + dx²−y² − (dxz + dyz)/2 − dz² is −0.01, with z along the axis of Vzz. These counts move charge from anions to cations, so they compare only between sites with like neighbours, and to about 0.03 electron. A positive imbalance makes Vzz more positive, but uneven p orbitals, which aren't counted, often outweigh it.", "The gradient at Pd is what is left of large parts that cancel. In our repeats of gradients over 0.3 × 10²¹ V/m² that passed our other checks, our DFT code's and VASP's sizes differed by over a quarter at 3 of 36 sites of Pd.", "The gradient at Au is less sure than the known error says. Those of linear gold(I) were 11 to 38% too small, and those of square-planar gold(III) up to 1.9 mm/s off, most of all where the measured one is near zero.", "At Mn and Pd, a coarser mesh of k-points may change the gradient by up to a quarter, or by 0.04 × 10²¹ V/m² where it is small.", "Where the asymmetry is near 1, Vzz's sign and axis say little.", "The remaining notes are on the crystal's structure and ground state.", "The crystal's relaxation moved far from the starting structure.", "The crystal's relaxation began in space group P-1 with 10 atoms in the primitive cell, and ended within 0.03 Å of the higher symmetry of space group C2/m."]}, "run_times": {"this_property": ["Our DFT code, r²SCAN single point with electric field gradients (10 atoms, 2,688 k-points, spin-polarised): 2.0 min on 60 vCPUs (Intel Xeon).", "Our DFT code, r²SCAN single point with electric field gradients on a coarser k-mesh as a check (10 atoms, 1,344 k-points, spin-polarised): 2.6 min on 16 vCPUs (Intel Xeon).", "Our DFT code, r²SCAN single point (10 atoms, 594 k-points, spin-polarised): 1.8 min on 16 vCPUs (Intel Xeon).", "Together these used 3.1 vCPU-hours."]}}